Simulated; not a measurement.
{"material": "TiC on ZnTe(110)", "family": "semiconductors under one contact", "design": {"semiconductor": "ZnTe", "face": "(110)", "contact": "TiC"}, "name": "TiC on ZnTe(110)", "semiconductor": "ZnTe", "semiconductor_face": "(110)", "contact": "TiC", "contact_structure": "rock salt", "contact_space_group": "Fm-3m", "spin": "none, so any magnetic order is left out", "terminating_element": null, "segregated_element": null, "method": "Periodic cells of alternating semiconductor and contact, each with two interfaces and its own orientation of the contact, which takes the strain. The learned potential PET-MAD chose each cell's endings and arrangement. Our DFT code then relaxed all but the semiconductor's middle in r²SCAN (PAW, 480 eV). A barrier joins r²SCAN's Fermi level to the bulk's HSE06 band edges through the electrostatic potential in that middle, with spin–orbit coupling in the valence edge. It and the interface energy are means of the cell's two interfaces. The interface energy is against the bulk semiconductor and the strained contact, whose strain energy is the learned potential's, at the chemical potentials given, which are in the middle of any range that is left free, and against the pure element for any added atoms. That with no reservoir has each cell at the potentials that favour it least, of those that the two crystals allow. A relaxation has settled once its forces are under 0.12 eV/Å and the next step promises under 0.03 eV, or once they are under 0.35 eV/Å and two steps have gained under 0.03 eV.", "check_against_measurements": {"summary": "The calculated electron barriers were compared with 84 published values, for cleanly laid metals and a few silicides on 16 semiconductors, and their difference between two semiconductors under one contact was 0.42 eV off (root mean square), or 0.38 eV without two partly finished cases. Diamond, SiC, GaN and ZnO were then set aside, as their barriers had been 0.6 to 1.2 eV off in separate checks of changing the contact, and on the other eleven it was 0.30 eV off, against 0.58 eV for predicting none, with barriers that were 0.16 eV too low on average, and nearly 0.4 eV on ZnS, ZnTe and CdTe. The difference between two contacts on one III–V crystal was worse than predicting none, and so was that between two nitrides or other such compounds on Si or Ge. On Ge, counting a later comparison, six of the seven contacts that were calculated under 0.35 eV measure 0.49 to 0.60. The ordered alloys, InAs, GaSb, AlSb, AlP, BP, BAs, BeTe, CdSe, the polar faces of CdS, compound contacts on any of these but Si and Ge, hole barriers, interface energies and the effect of changing the face are unchecked.", "properties": {"electron barrier": {"bar": "missed, with an error in a change of 0.42 eV, against a bar of 0.40 and 1.50 for predicting no change, once two partly finished cases are counted", "least_change_taken_as_resolved": "0.45 eV"}}, "failed": {"a barrier's change between two contacts on one III–V crystal": "an error in a change of 0.22 eV, against a bar of 0.40 and 0.17 for predicting no change", "a barrier's change between two nitrides or other such compounds on Si or Ge": "an error in a change of 0.36 eV, against a bar of 0.40 and 0.26 for predicting no change"}}, "notes": ["with one cell, the barrier is that of the arrangement found, and another search could give a different one", "every interface is clean and at 0 K; the search lets the outer 3 to 4 Å of each crystal mix, which for a reactive metal can take up most or all of the contact, as that may be only 11 Å thick", "the search is short and can miss the lowest arrangement, and the barriers have no image lowering or band bending", "the k-mesh is shifted to leave out the zone's centre, so states at a band's very edge aren't sampled; a negative barrier means that the Fermi level lies in the band, and its size is rough", "VASP supplied the band edges' small steps from the k-mesh to the true extrema, and the spin–orbit shift"], "caution": "Some of these results are doubtful; see the notes after them.", "electron_barrier_eV": 0.76, "hole_barrier_eV": 1.2, "hse06_band_gap_eV": 1.96, "interface_energy_J_per_m2": 0.84, "interface_energy_with_no_reservoir_J_per_m2": 2.2, "values_are": "means over the cells", "cells_without_a_result": 0, "barrier_standard_error_eV": 0.37, "barrier_standard_error_is": "from the difference between a cell's two interfaces", "chemical_potentials_against_the_elements_eV": {"Zn": -0.57, "Te": -0.57, "Ti": -1.04, "C": -1.04}, "cells": [{"contact_face": "(110)", "contact_strains_percent": [-0.1, -0.1], "area_angstrom2": 52.9, "formula": "C30Te25Ti37Zn22", "electron_barrier_eV": 0.76, "hole_barrier_eV": 1.2, "interface_energy_J_per_m2": 0.84, "rough_electron_barriers_at_the_semiconductors_upper_and_lower_faces_from_the_field_in_its_middle_eV": [0.38, 1.13], "k_mesh": [4, 4, 1], "largest_force_eV_per_angstrom": 0.1, "relaxation_settled": true, "thickest_mixed_layer_angstrom": 0.3, "contact_atoms": 67, "contact_atoms_over_3.6_angstrom_from_the_semiconductors": 45, "structure_from_the_learned_potential": {"lattice_angstrom": [[4.324, 6.115, 0.0], [-4.324, 6.115, 0.0], [0.009, -3.405, 39.264]], "species": ["Ti", "Ti", "Ti", "Ti", "C", "C", "C", "C", "Ti", "Ti", "Ti", "Ti", "C", "C", "C", "C", "Ti", "Ti", "Ti", "Ti", "C", "C", "Zn", "Te", "Zn", "Ti", "Te", "Te", "Te", "Te", "Zn", "Zn", "Zn", "Te", "Te", "Zn", "Te", "Te", "Zn", "Zn", "Te", "Te", "Zn", "Zn", "Te", "Te", "Zn", "Zn", "Te", "Te", "Zn", "Zn", "Te", "Te", "Zn", "Zn", "Te", "Te", "Zn", "Zn", "Te", "Te", "Zn", "Zn", "Zn", "Zn", "Te", "Te", "Te", "Te", "Ti", "Ti", "Ti", "Ti", "C", "C", "C", "C", "Ti", "Ti", "Ti", "Ti", "C", "C", "C", "C", "Ti", "Ti", "Ti", "Ti", "Ti", "Ti", "Ti", "Ti", "C", "C", "C", "C", "Ti", "Ti", "Ti", "Ti", "C", "C", "C", "C", "Ti", "Ti", "Ti", "Ti", "C", "C", "C", "C"], "cartesian_positions_angstrom": [[2.154, 6.35, -17.492], [-2.148, 6.35, -17.492], [-2.15, 3.29, -17.487], [2.157, 3.29, -17.487], [0.002, 0.236, -17.469], [0.002, 9.397, -17.464], [0.002, 3.289, -17.449], [0.002, 6.353, -17.445], [0.002, 4.816, -16.104], [0.003, 1.663, -16.03], [0.003, 7.974, -16.015], [0.002, 10.932, -15.976], [-2.138, 4.814, -15.896], [2.141, 4.814, -15.895], [2.161, 7.879, -15.845], [-2.158, 7.879, -15.845], [2.24, 6.313, -14.481], [-2.235, 6.313, -14.484], [-2.243, 3.321, -14.467], [2.248, 3.323, -14.468], [0.001, 0.191, -14.392], [0.002, 9.501, -14.315], [0.004, 1.952, -13.281], [0.001, 4.772, -13.254], [-0.002, 7.731, -13.265], [0.003, 11.01, -12.965], [-2.191, 7.673, -11.818], [2.19, 7.684, -11.823], [-0.003, 10.74, -9.923], [-0.0, 4.726, -9.733], [2.11, 3.24, -9.522], [-2.113, 3.244, -9.522], [-0.001, 12.223, -7.615], [-2.159, 7.627, -7.556], [2.157, 7.628, -7.557], [0.0, 6.097, -7.538], [0.0, 10.701, -5.405], [0.0, 4.586, -5.405], [2.162, 3.057, -5.405], [-2.162, 3.057, -5.405], [-2.162, 7.643, -3.243], [2.162, 7.643, -3.243], [-4.324, 6.115, -3.243], [0.0, 6.115, -3.243], [0.0, 10.701, -1.081], [0.0, 4.586, -1.081], [-2.162, 9.172, -1.081], [-2.162, 3.057, -1.081], [-2.162, 7.643, 1.081], [2.162, 7.643, 1.081], [-4.324, 6.115, 1.081], [0.0, 6.115, 1.081], [0.0, 10.701, 3.243], [0.0, 4.586, 3.243], [-2.162, 9.172, 3.243], [-2.162, 3.057, 3.243], [-2.162, 7.643, 5.405], [2.162, 7.643, 5.405], [-4.324, 6.115, 5.405], [0.0, 6.115, 5.405], [0.004, 10.662, 7.528], [0.004, 4.564, 7.532], [2.172, 9.156, 7.558], [-2.163, 9.156, 7.558], [0.012, 6.282, 9.497], [0.012, 0.104, 9.527], [2.192, 7.681, 9.953], [-2.17, 7.681, 9.954], [0.007, 10.435, 11.412], [0.007, 4.435, 11.418], [2.208, 9.08, 12.615], [-2.189, 9.08, 12.615], [2.21, 5.953, 12.639], [-2.197, 5.953, 12.639], [2.171, 7.522, 13.92], [-2.147, 7.523, 13.92], [-2.15, 4.47, 14.031], [2.173, 4.47, 14.031], [0.01, 10.594, 14.239], [0.01, 4.48, 14.242], [0.012, 7.528, 14.242], [0.012, 1.41, 14.245], [0.011, 9.05, 15.611], [0.011, 2.94, 15.615], [0.011, 6.011, 15.615], [0.011, 12.12, 15.62], [-2.152, 9.063, 15.628], [2.174, 9.063, 15.628], [2.174, 5.998, 15.632], [-2.152, 5.998, 15.631], [0.013, 1.416, 17.199], [0.013, 4.472, 17.199], [0.013, 7.531, 17.2], [0.013, 10.586, 17.198], [2.174, 4.471, 17.151], [2.173, 7.528, 17.156], [-2.15, 4.471, 17.151], [-2.15, 7.528, 17.156], [2.172, 9.057, 18.704], [-2.146, 6.001, 18.705], [-2.146, 9.057, 18.704], [2.172, 6.001, 18.706], [0.012, 5.998, 18.711], [0.012, 9.058, 18.71], [0.012, 12.113, 18.711], [0.012, 2.944, 18.711], [0.013, 10.588, 20.227], [0.013, 1.416, 20.216], [0.013, 4.471, 20.231], [0.012, 7.529, 20.242], [-2.151, 7.528, 20.257], [2.174, 4.47, 20.256], [2.175, 7.528, 20.258], [-2.15, 4.47, 20.256]]}, "structure_relaxed_in_r2scan": {"lattice_angstrom": [[4.324, 6.115, 0.0], [-4.324, 6.115, 0.0], [0.006, -3.434, 39.237]], "species": ["Ti", "Ti", "Ti", "Ti", "C", "C", "C", "C", "Ti", "Ti", "Ti", "Ti", "C", "C", "C", "C", "Ti", "Ti", "Ti", "Ti", "C", "C", "Zn", "Te", "Zn", "Ti", "Te", "Te", "Te", "Te", "Zn", "Zn", "Zn", "Te", "Te", "Zn", "Te", "Te", "Zn", "Zn", "Te", "Te", "Zn", "Zn", "Te", "Te", "Zn", "Zn", "Te", "Te", "Zn", "Zn", "Te", "Te", "Zn", "Zn", "Te", "Te", "Zn", "Zn", "Te", "Te", "Zn", "Zn", "Zn", "Zn", "Te", "Te", "Te", "Te", "Ti", "Ti", "Ti", "Ti", "C", "C", "C", "C", "Ti", "Ti", "Ti", "Ti", "C", "C", "C", "C", "Ti", "Ti", "Ti", "Ti", "Ti", "Ti", "Ti", "Ti", "C", "C", "C", "C", "Ti", "Ti", "Ti", "Ti", "C", "C", "C", "C", "Ti", "Ti", "Ti", "Ti", "C", "C", "C", "C"], "cartesian_positions_angstrom": [[2.149, 6.367, -17.513], [-2.14, 6.367, -17.513], [-2.144, 3.306, -17.507], [2.154, 3.306, -17.507], [0.004, 0.255, -17.464], [0.004, 9.421, -17.46], [0.004, 3.319, -17.445], [0.004, 6.359, -17.443], [0.004, 4.836, -16.113], [0.004, 1.671, -16.033], [0.004, 7.998, -16.009], [0.004, 10.952, -16.012], [-2.14, 4.834, -15.914], [2.149, 4.834, -15.914], [2.169, 7.898, -15.822], [-2.16, 7.898, -15.822], [2.238, 6.306, -14.484], [-2.229, 6.306, -14.484], [-2.26, 3.365, -14.471], [2.268, 3.365, -14.471], [0.004, 0.222, -14.411], [0.004, 9.502, -14.354], [0.004, 1.958, -13.252], [0.004, 4.739, -13.27], [0.004, 7.759, -13.256], [0.005, 11.029, -12.949], [-2.18, 7.632, -11.802], [2.188, 7.634, -11.803], [0.002, 10.72, -9.904], [0.002, 4.701, -9.73], [2.115, 3.216, -9.536], [-2.112, 3.216, -9.535], [0.001, 12.209, -7.642], [-2.159, 7.623, -7.54], [2.16, 7.623, -7.54], [0.001, 6.088, -7.556], [0.0, 10.701, -5.405], [0.0, 4.586, -5.405], [2.162, 3.057, -5.405], [-2.162, 3.057, -5.405], [-2.162, 7.643, -3.243], [2.162, 7.643, -3.243], [-4.324, 6.115, -3.243], [0.0, 6.115, -3.243], [0.0, 10.701, -1.081], [0.0, 4.586, -1.081], [-2.162, 9.172, -1.081], [-2.162, 3.057, -1.081], [-2.162, 7.643, 1.081], [2.162, 7.643, 1.081], [-4.324, 6.115, 1.081], [0.0, 6.115, 1.081], [0.0, 10.701, 3.243], [0.0, 4.586, 3.243], [-2.162, 9.172, 3.243], [-2.162, 3.057, 3.243], [-2.162, 7.643, 5.405], [2.162, 7.643, 5.405], [-4.324, 6.115, 5.405], [0.0, 6.115, 5.405], [0.004, 10.676, 7.531], [0.004, 4.605, 7.528], [2.184, 9.164, 7.591], [-2.175, 9.164, 7.591], [0.008, 6.405, 9.45], [0.008, 0.057, 9.613], [2.238, 7.721, 9.906], [-2.221, 7.722, 9.906], [0.01, 10.292, 11.406], [0.011, 4.655, 11.439], [2.343, 9.054, 12.616], [-2.322, 9.054, 12.616], [2.377, 5.954, 12.637], [-2.356, 5.954, 12.638], [2.164, 7.511, 13.948], [-2.143, 7.511, 13.948], [-2.152, 4.46, 14.031], [2.173, 4.46, 14.03], [0.011, 10.565, 14.254], [0.01, 4.466, 14.268], [0.01, 7.519, 14.242], [0.01, 1.4, 14.235], [0.01, 9.024, 15.612], [0.011, 2.937, 15.63], [0.01, 6.005, 15.61], [0.01, 12.097, 15.63], [-2.159, 9.045, 15.67], [2.18, 9.045, 15.67], [2.182, 5.989, 15.671], [-2.161, 5.989, 15.671], [0.011, 1.401, 17.194], [0.011, 4.456, 17.214], [0.011, 7.519, 17.212], [0.011, 10.576, 17.206], [2.173, 4.46, 17.152], [2.172, 7.516, 17.153], [-2.152, 4.46, 17.152], [-2.151, 7.516, 17.153], [2.174, 9.046, 18.698], [-2.152, 5.989, 18.698], [-2.152, 9.046, 18.698], [2.173, 5.989, 18.698], [0.011, 5.99, 18.702], [0.011, 9.046, 18.703], [0.011, 12.102, 18.704], [0.011, 2.934, 18.703], [0.011, 10.57, 20.202], [0.011, 1.404, 20.186], [0.011, 4.467, 20.21], [0.011, 7.515, 20.209], [-2.151, 7.519, 20.237], [2.172, 4.46, 20.242], [2.173, 7.519, 20.237], [-2.151, 4.46, 20.242]]}}], "notes_on_the_results": {"notes": ["in cell 1 the two interfaces together are rich in the semiconductor's anions, as the search could choose among a face's endings and add atoms; a real contact with fewer to draw on could have another barrier", "the search could add or remove atoms at the chemical potentials given, as if from a reservoir, and the interface energy includes what that gained; had the two crystals been their only source, with pure elements left over, the same cells would give 2.20 J/m², or less if those elements reacted in turn", "the calculated gap is 0.2 to 0.4 eV narrower than the measured one"]}, "run_times": ["structure search with the learned potential PET-MAD, 4 runs (114 to 182 atoms): 458 to 767 s each on 16 vCPUs (AMD EPYC).", "r²SCAN relaxation in our DFT code (114 atoms): 132 s on 16 vCPUs (AMD EPYC).", "r²SCAN single point in our DFT code (114 atoms): 365 s on 16 vCPUs (AMD EPYC)."]}